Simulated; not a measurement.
{"formula": "Ti3TeO8", "space_group": "P1", "property": "elastic stiffness", "method": {"name": "r²SCAN, from the stresses under strains of about 1% with the atoms relaxed, at 0 K", "program": "dft", "known_error": "In our tests of r²SCAN on semiconductors and insulators without moments, the bulk modulus was typically 6% from the measured one (167 crystals), and the shear modulus 4%, mostly too high (57)."}, "notes": ["The constants are the independent ones, in Voigt's notation, with x along a and y in the plane of a and b.", "The first three moduli are a polycrystal's, as Hill's means of Reuss's and Voigt's bounds, and they give the sound speeds and the Debye temperature. The hydrostatic bulk modulus is a single crystal's, in the limit of zero pressure. The minimum conductivity is Cahill's estimate of what vibrations alone would carry in the same solid fully disordered, at high temperature, and isn't the crystal's.", "An elastically stable crystal can still have unstable vibrations.", "The values leave out spin–orbit coupling.", "The remaining notes are on the crystal's structure and ground state.", "In a wide-gap oxide of Ti, V, Nb, Ta, Mo or W, the gap in r²SCAN is typically 0 to 15% below the measured edge of absorption, by our tests."], "structure": {"cell": {"a": 5.385, "b": 5.452, "c": 7.682, "alpha": 84.19, "beta": 85.38, "gamma": 76.59}, "sites": [["Ti", "1a", 0, 0, 0], ["Ti", "1a", 0.1795, 0.4974, 0.7524], ["Ti", "1a", 0.4777, 1.0038, 0.2561], ["Te", "1a", 0.7536, 0.4003, 0.4919], ["O", "1a", 0.0982, 0.1935, 0.8117], ["O", "1a", 0.0973, 0.678, 0.9435], ["O", "1a", 0.1498, 0.0395, 0.1947], ["O", "1a", 0.5214, 0.4858, 0.6837], ["O", "1a", 0.4903, 0.2165, 0.4125], ["O", "1a", 0.6211, 0.6725, 0.3305], ["O", "1a", 0.6591, 0.0794, 0.0567], ["O", "1a", 0.971, 0.624, 0.5826]], "relaxed_in": "r²SCAN", "starting_structure": "a calculated one from the Alexandria database"}, "values": {"bulk_modulus_GPa": 8.5, "shear_modulus_GPa": 13.8, "young_modulus_GPa": 26.9, "poisson_ratio": -0.03, "elastically_stable": true, "elastic_constants_GPa": {"C11": 32.7, "C12": 7.9, "C13": 0.6, "C22": 20.7, "C23": -1.8, "C33": 19.1, "C44": 19.3, "C55": 21.3, "C66": 15.4, "C14": 3.7, "C15": -2.2, "C16": 4.5, "C24": 2.8, "C25": 3.0, "C26": 6.7, "C34": -1.2, "C35": 0.1, "C36": 0.0, "C45": 5.7, "C46": 2.5, "C56": 6.0}, "density_g_per_cm3": 3.04, "hydrostatic_bulk_modulus_GPa": 7.5, "bulk_modulus_bounds_GPa": [7.5, 9.5], "shear_modulus_bounds_GPa": [12.0, 15.6], "universal_anisotropy_index": 1.8, "bulk_over_shear_modulus": 0.62, "young_moduli_along_x_y_z_GPa": [27.7, 16.4, 18.8], "linear_compressibilities_along_x_y_z_per_TPa": [21.5, 55.2, 56.5], "longitudinal_sound_speed_km_per_s": 2.98, "transverse_sound_speed_km_per_s": 2.13, "mean_sound_speed_km_per_s": 2.31, "debye_temperature_K": 261, "minimum_lattice_thermal_conductivity_W_per_m_K": 0.58}, "ground_state": {"method": "r²SCAN", "program": "dft", "energy_above_hull_meV_per_atom": 137, "magnetic_order": "none"}, "run_times": {"this_property": ["r²SCAN relaxation in a fixed cell for the elastic constants, 13 runs (12 atoms, 90 k-points): from 17 s (7 steps) to 30 s (8 steps) on 16 vCPUs (AMD EPYC), summing to 5.5 min."]}}